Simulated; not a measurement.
{"material": "amorphous SiO₂/largely crystalline HfO₂ with an oxide layer of 75% Lu and 25% P", "family": "dipole layers between amorphous silica and largely crystalline hafnia", "design": {"dopant": "Lu", "codopant": "P", "share": 25}, "added_cations_1e14_per_cm2": {"Lu": 5.44, "P": 1.81}, "method": "Learned potentials made this structure. NEP89 quenched the two films, and PET-MAD relaxed them, and then, with every mass set to 25 u, melted the middle of the stack at 5000 K, held it at 3200 K for 4.5 ps, cooled it to 1400 K in 9 ps and then to 100 K, and relaxed it. r²SCAN at 500 eV (PAW, Γ point, dipole correction) then relaxed it for up to 12 steps, towards 0.12 eV/Å. Atoms tagged 0 stayed where the potentials put them, and those tagged 2 moved as one body. The undoped stacks' and crystalline oxides' values were calculated beforehand in the DFT code, with the same PAW files. A threshold shift is the vacuum step of a blank, which is the same stack with a layer of HfO₂, less this stack's. In trials with P alone, no chain of bonds joined the silica to the hafnia in 3 of 16 cells. The shift of such a cell is that of two separate faces with the oxide between them, and not of a bonded gate stack.", "check_against_measurements": "This method missed its check: for six elements, differences between mean shifts were 0.32 V off, where 0.25 was allowed and predicting no change gives 0.44. That supports a large change's direction, and not its size. The other quantities are unchecked. No measured shift was compared for Lu. No measured shift was compared for P.", "limits": "There is no silicon channel, gate metal or fixed charge, and the layer was put at the interface by hand. The potentials have no explicit long-range electrostatics. PET-MAD's energies favour large dipoles more than r²SCAN's do, so it probably exaggerates differences between layers. The slab's free faces can set its gap. The melt's height is fixed by an assumed volume for each oxide, which the added thickness mostly repeats.", "note": "This is one small glass. Its step scatters from glass to glass by 0.6 to 1.2 V, depending on the layer, so only the mean of many is a prediction. A state's shares are as the DFT code divides it among the atoms, and another division would give other shares.", "zero_of_the_shifts": "The blank only adds HfO₂ to HfO₂, which should shift nothing, yet its vacuum step lies 0.26 ± 0.05 V from that of the stack with no layer, for an unknown cause. So the zero of these shifts is unsure by about that much, and those from the blank were mostly more negative than the measured ones.", "threshold_shift_of_all_cells_V": {"mean": -0.301, "standard_error": 0.088, "cells": 125, "mean_from_the_stack_with_no_layer": -0.046}, "r2SCAN": {"vacuum_step_hafnia_less_silica_eV": -0.545, "slab_gap_eV": 4.39, "highest_filled_state_shares": {"O": 0.94, "Si": 0.0, "Hf": 0.04, "Lu": 0.02, "P": 0.0}, "lowest_empty_state_shares": {"O": 0.59, "Si": 0.12, "Hf": 0.17, "Lu": 0.11, "P": 0.0}, "threshold_shift_V": -0.883, "largest_force_left_eV_per_angstrom": 0.16, "dopants": {"Lu": {"effective_coordination_number": 5.09, "oxygen_bond_angstrom": 2.2, "share_of_its_oxygens_on_Si": 0.22, "share_of_its_oxygens_on_Hf": 0.57}, "P": {"effective_coordination_number": 3.85, "oxygen_bond_angstrom": 1.536, "share_of_its_oxygens_on_Si": 0.12, "share_of_its_oxygens_on_Hf": 0.5}}, "Si_O_Si_bridges": 45, "oxygens_on_one_Si": 6, "O_O_bonds": 0}, "structure_from_the_learned_potentials": {"cell_angstrom": [10.5, 10.5, 29.0], "elements": "O Si Si Si O O O Si O O O Si Si O Si O Si Si Si O Si O O Si O O O Si Si O O O O O Si O O Si O O Si O O O O Si O O Si O O O O Si O Si O O O Si Si O O Si O O O O O O O O O O O O O O O Hf O O O Hf O O O Hf O O Hf O Hf O O O O Hf O O O Hf O O Hf O O Hf Hf Hf O O O Hf O Hf O O O O O Hf Hf Hf Hf O O O Hf Hf O O Hf O O O Hf Hf Hf O Hf O O O O O O Lu O Lu O P O O O O P O Lu Lu Lu O O O O Lu", "tags": "0011110000011011100100011010011000111010011111001101010011111000110111101221211111121212122121112112222112212112212122121212211112221222112122211111111111111111111111", "positions_angstrom": [[3.377, 3.662, 5.708], [4.443, 4.417, 6.692], [7.317, 6.74, 8.794], [2.978, 0.924, 13.573], [7.406, 6.42, 12.999], [1.367, 6.087, 11.579], [4.053, 10.207, 8.156], [3.452, 9.07, 7.154], [10.32, 10.194, 5.521], [0.429, 7.787, 6.805], [9.6, 4.135, 7.019], [3.017, 8.85, 11.843], [4.923, 10.115, 9.633], [0.727, 4.237, 5.064], [4.397, 3.471, 12.438], [3.427, 9.918, 13.018], [0.523, 7.398, 11.128], [1.226, 7.245, 8.153], [0.24, 4.218, 8.138], [3.374, 4.763, 12.664], [5.361, 7.169, 6.636], [0.87, 9.965, 7.976], [9.397, 2.346, 5.031], [7.873, 9.472, 9.595], [0.814, 1.257, 9.783], [4.699, 8.564, 6.249], [7.848, 1.689, 11.927], [9.644, 3.925, 5.432], [10.428, 0.563, 8.651], [1.384, 8.683, 11.739], [9.028, 0.014, 9.217], [4.219, 6.012, 6.569], [7.773, 5.666, 7.664], [6.551, 6.678, 5.644], [0.776, 2.744, 10.405], [4.759, 3.465, 10.822], [10.249, 3.684, 9.55], [0.819, 9.331, 6.476], [3.484, 2.122, 12.631], [2.749, 7.837, 7.991], [1.814, 3.294, 5.911], [8.289, 8.031, 8.992], [8.942, 9.627, 16.252], [1.38, 0.92, 13.769], [5.558, 3.744, 13.479], [2.978, 5.966, 11.687], [6.019, 4.172, 6.299], [0.948, 5.666, 8.249], [6.872, 0.326, 11.94], [5.546, 0.547, 10.924], [9.992, 1.498, 7.398], [9.504, 7.014, 11.611], [1.41, 1.772, 5.5], [3.675, 4.077, 9.772], [2.364, 9.515, 6.025], [7.235, 5.285, 6.154], [3.577, 7.372, 12.255], [2.256, 3.364, 10.224], [0.573, 7.734, 9.556], [8.947, 2.848, 12.302], [8.199, 5.942, 11.682], [4.112, 3.984, 8.216], [5.928, 7.349, 8.164], [10.37, 1.303, 5.816], [7.34, 6.057, 10.278], [10.483, 2.602, 11.796], [1.483, 3.366, 7.509], [7.735, 9.592, 11.221], [3.809, 9.254, 10.481], [8.552, 4.353, 11.872], [3.524, 5.655, 10.18], [8.346, 4.826, 5.038], [9.979, 4.019, 18.463], [3.311, 5.377, 22.152], [10.31, 0.126, 22.149], [8.615, 6.898, 20.403], [6.81, 7.905, 21.962], [6.128, 4.969, 16.638], [10.043, 6.666, 18.175], [3.187, 2.851, 19.705], [4.863, 3.934, 19.671], [10.217, 1.094, 18.52], [0.15, 8.809, 14.636], [10.311, 3.903, 23.538], [1.554, 9.185, 20.203], [8.559, 2.61, 23.909], [1.598, 1.401, 20.229], [1.56, 1.24, 22.431], [5.83, 10.01, 16.864], [5.06, 7.862, 23.917], [3.311, 3.902, 23.534], [6.81, 6.908, 18.26], [5.062, 1.239, 22.432], [0.266, 9.038, 18.055], [8.374, 9.318, 19.279], [3.29, 1.383, 18.172], [3.309, 2.651, 21.948], [4.974, 0.138, 18.486], [2.768, 3.827, 17.823], [1.564, 5.05, 23.968], [3.31, 0.124, 22.146], [8.561, 6.495, 22.449], [1.56, 2.609, 23.902], [1.377, 0.463, 16.534], [0.094, 0.216, 15.116], [8.561, 10.306, 23.965], [10.311, 5.379, 22.156], [6.928, 7.99, 19.869], [10.31, 9.159, 23.544], [8.515, 0.258, 17.867], [8.737, 6.902, 15.765], [5.061, 2.608, 23.904], [10.303, 2.655, 21.95], [10.29, 7.879, 16.416], [5.061, 5.049, 23.967], [10.339, 7.952, 19.782], [10.302, 7.906, 21.963], [8.558, 7.863, 23.924], [1.588, 6.713, 20.087], [6.809, 2.653, 21.949], [3.749, 5.832, 15.509], [8.56, 1.242, 22.434], [6.676, 2.702, 19.858], [5.063, 6.491, 22.445], [6.812, 3.902, 23.537], [5.008, 6.692, 20.245], [4.981, 1.46, 20.254], [8.75, 4.13, 15.844], [3.344, 8.013, 19.816], [3.311, 9.158, 23.541], [6.813, 5.378, 22.154], [1.562, 10.305, 23.962], [10.362, 2.66, 19.833], [5.06, 10.304, 23.963], [1.558, 7.863, 23.916], [8.562, 5.051, 23.97], [5.417, 5.44, 18.414], [1.582, 0.005, 18.648], [6.811, 9.157, 23.543], [1.533, 3.921, 20.129], [1.561, 6.492, 22.446], [6.812, 0.124, 22.149], [3.308, 7.902, 21.96], [8.518, 1.887, 20.349], [6.838, 1.338, 18.348], [5.263, 9.204, 19.852], [3.638, 6.709, 17.896], [5.001, 9.559, 15.024], [0.584, 3.096, 15.566], [1.258, 5.232, 18.456], [6.031, 7.722, 14.821], [3.129, 6.922, 16.356], [6.59, 10.231, 13.426], [3.383, 8.312, 15.841], [1.589, 6.678, 16.514], [9.165, 1.598, 16.034], [9.566, 2.972, 15.405], [9.202, 2.676, 13.909], [7.898, 8.126, 14.208], [8.368, 5.38, 17.524], [2.505, 2.328, 16.317], [3.74, 1.07, 15.004], [7.201, 4.398, 19.035], [6.389, 9.769, 8.997], [3.28, 9.387, 18.35], [5.754, 5.546, 14.665]]}, "structure_after_r2SCAN": {"cell_angstrom": [10.5, 10.5, 29.0], "elements": "O Si Si Si O O O Si O O O Si Si O Si O Si Si Si O Si O O Si O O O Si Si O O O O O Si O O Si O O Si O O O O Si O O Si O O O O Si O Si O O O Si Si O O Si O O O O O O O O O O O O O O O Hf O O O Hf O O O Hf O O Hf O Hf O O O O Hf O O O Hf O O Hf O O Hf Hf Hf O O O Hf O Hf O O O O O Hf Hf Hf Hf O O O Hf Hf O O Hf O O O Hf Hf Hf O Hf O O O O O O Lu O Lu O P O O O O P O Lu Lu Lu O O O O Lu", "tags": "0011110000011011100100011010011000111010011111001101010011111000110111101221211111121212122121112112222112212112212122121212211112221222112122211111111111111111111111", "positions_angstrom": [[3.377, 3.662, 5.708], [4.443, 4.417, 6.692], [7.316, 6.746, 8.776], [2.881, 1.062, 13.493], [7.221, 6.56, 12.806], [1.324, 6.129, 11.6], [4.053, 10.207, 8.156], [3.452, 9.07, 7.154], [10.32, 10.194, 5.521], [0.429, 7.787, 6.805], [9.6, 4.135, 7.019], [2.983, 8.918, 11.819], [4.91, 10.136, 9.601], [0.727, 4.237, 5.064], [4.44, 3.542, 12.381], [3.325, 10.056, 12.938], [0.487, 7.436, 11.123], [1.226, 7.245, 8.153], [0.24, 4.218, 8.138], [3.422, 4.852, 12.64], [5.361, 7.169, 6.636], [0.87, 9.965, 7.976], [9.397, 2.346, 5.031], [7.857, 9.485, 9.593], [0.806, 1.271, 9.783], [4.699, 8.564, 6.249], [7.805, 1.804, 11.677], [9.644, 3.925, 5.432], [10.428, 0.563, 8.651], [1.356, 8.731, 11.687], [9.033, 0.007, 9.226], [4.219, 6.012, 6.569], [7.773, 5.666, 7.664], [6.551, 6.678, 5.644], [0.764, 2.762, 10.398], [4.775, 3.563, 10.767], [10.227, 3.679, 9.532], [0.819, 9.331, 6.476], [3.517, 2.208, 12.548], [2.749, 7.837, 7.991], [1.814, 3.294, 5.911], [8.279, 8.04, 9.01], [8.675, 10.08, 15.968], [1.297, 1.216, 13.646], [5.619, 3.854, 13.375], [2.939, 6.03, 11.664], [6.019, 4.172, 6.299], [0.948, 5.666, 8.249], [6.803, 0.485, 11.815], [5.501, 0.665, 10.795], [9.992, 1.498, 7.398], [9.452, 7.077, 11.587], [1.41, 1.772, 5.5], [3.646, 4.127, 9.755], [2.364, 9.515, 6.025], [7.235, 5.285, 6.154], [3.543, 7.436, 12.226], [2.24, 3.391, 10.217], [0.546, 7.731, 9.54], [8.886, 2.909, 12.198], [8.149, 6.0, 11.637], [4.112, 3.984, 8.216], [5.928, 7.349, 8.164], [10.37, 1.303, 5.816], [7.337, 6.019, 10.217], [10.438, 2.661, 11.768], [1.483, 3.366, 7.509], [7.659, 9.655, 11.222], [3.829, 9.274, 10.474], [8.558, 4.45, 11.91], [3.446, 5.705, 10.145], [8.346, 4.826, 5.038], [9.579, 4.359, 18.034], [2.909, 5.82, 21.805], [9.908, 0.569, 21.802], [8.219, 7.313, 20.056], [6.408, 8.347, 21.615], [5.816, 5.366, 16.312], [9.663, 7.053, 17.808], [2.778, 3.278, 19.363], [4.462, 4.362, 19.311], [9.782, 1.355, 18.32], [-0.298, 9.28, 14.243], [9.909, 4.346, 23.191], [1.171, 9.601, 19.9], [8.157, 3.052, 23.562], [1.218, 1.836, 19.892], [1.158, 1.683, 22.085], [5.825, 10.279, 16.838], [4.658, 8.305, 23.571], [2.909, 4.345, 23.188], [6.452, 7.34, 17.894], [4.66, 1.682, 22.085], [0.007, 9.355, 17.729], [8.033, 9.712, 18.958], [2.922, 1.775, 17.869], [2.907, 3.094, 21.602], [4.618, 0.561, 18.262], [2.373, 4.202, 17.456], [1.162, 5.492, 23.622], [2.908, 0.567, 21.799], [8.158, 6.938, 22.102], [1.158, 3.052, 23.556], [0.946, 0.881, 16.261], [-0.316, 0.675, 14.806], [8.159, 10.749, 23.619], [9.909, 5.822, 21.81], [6.56, 8.418, 19.513], [9.907, 9.602, 23.198], [7.987, 0.651, 17.544], [8.485, 7.285, 15.422], [4.658, 3.051, 23.557], [9.901, 3.097, 21.604], [9.997, 8.31, 16.078], [4.659, 5.491, 23.621], [9.949, 8.352, 19.434], [9.899, 8.349, 21.616], [8.156, 8.306, 23.577], [1.204, 7.12, 19.722], [6.407, 3.095, 21.602], [3.435, 6.212, 15.165], [8.158, 1.685, 22.088], [6.27, 3.183, 19.529], [4.661, 6.934, 22.099], [6.41, 4.344, 23.19], [4.632, 7.114, 19.887], [4.582, 1.888, 19.929], [8.399, 4.537, 15.3], [2.943, 8.421, 19.488], [2.908, 9.6, 23.194], [6.41, 5.82, 21.807], [1.16, 10.747, 23.616], [9.94, 3.027, 19.464], [4.657, 10.747, 23.617], [1.156, 8.306, 23.569], [8.16, 5.493, 23.623], [5.071, 5.875, 18.09], [1.187, 0.407, 18.345], [6.409, 9.6, 23.197], [1.113, 4.337, 19.758], [1.159, 6.935, 22.099], [6.409, 0.567, 21.802], [2.906, 8.345, 21.614], [8.095, 2.336, 20.005], [6.374, 1.865, 18.019], [4.884, 9.643, 19.606], [3.262, 7.072, 17.554], [4.952, 9.835, 14.975], [0.241, 3.476, 15.339], [0.859, 5.615, 18.085], [5.857, 8.024, 14.508], [2.826, 7.304, 16.015], [6.523, 10.499, 13.324], [3.186, 8.693, 15.554], [1.275, 7.122, 16.095], [8.774, 2.101, 16.054], [9.23, 3.315, 15.238], [9.029, 2.547, 13.804], [7.733, 8.421, 13.781], [8.003, 5.772, 17.117], [2.199, 2.644, 16.003], [3.602, 1.232, 14.939], [6.831, 4.868, 18.713], [6.38, 9.764, 8.983], [2.939, 9.796, 18.041], [5.465, 5.871, 14.34]]}, "run_times": ["melt and quench of 2 cells with the learned potential PET-MAD, 64 runs (166 atoms): 4,031 to 7,036 s each on 4 vCPUs (AMD EPYC).", "r²SCAN relaxation, 126 runs (166 atoms): 109 to 1,159 s each on 16 vCPUs (AMD EPYC, Intel Xeon).", "HSE06 single point, 4 runs (166 atoms): 487 to 1,197 s each on 16 vCPUs (AMD EPYC, Intel Xeon)."]}